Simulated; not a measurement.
{"formula": "KH2C10O8S4", "space_group": "P-1", "property": "phonon spectrum", "method": {"name": "harmonic phonons by finite displacements in r²SCAN", "program": "The DFT code for the forces and phonopy 4.13 for the interpolation, with our own scripts for the force constants and sums", "known_error": "In our tests on crystals that r²SCAN makes metals without moments, the entropy at 298 K was typically 2% from the measured one and at worst 13% too low (13 crystals), the highest optical frequency at Γ, without any longitudinal shift, typically 4% and at worst 14% (14), and the zone's boundary wasn't tested."}, "notes": ["The electrons are smeared by 0.15 eV, which weakens any anomaly that comes from the Fermi surface.", "The sums over the modes are given whether or not the crystal survives to each temperature, and leave out anharmonicity, thermal expansion and the electrons' part.", "The k-points can move a metal's low modes far: in our tests a denser mesh raised one by half in one metal, and made a large imaginary one real in another.", "An instability that the Fermi surface causes between the calculated wavevectors could be missed, as could a weak one to a uniform strain.", "The Debye temperature is that of a Debye spectrum with the same mean frequency, and can lie far from the usual one, which rests on the sound waves.", "Wavevectors q are in the reciprocal axes of the conventional cell."], "caution": "Some of these results are doubtful; see the notes after them.", "values": {"has_imaginary_modes": null, "highest_frequency_cm-1": 1786, "optical_frequencies_at_gamma_cm-1": [47, 50, 63, 64, 93, 104, 106, 110, 118, 123, 128, 141, 148, 154, 157, 168, 173, 176, 214, 241, 250, 291, 307, 333, 339, 341, 342, 380, 400, 439, 455, 475, 481, 488, 508, 511, 516, 540, 627, 628, 754, 755, 791, 791, 798, 800, 826, 905, 909, 922, 982, 984, 1057, 1062, 1074, 1109, 1114, 1215, 1216, 1344, 1362, 1425, 1436, 1458, 1528, 1537, 1626, 1639, 1727, 1728, 1758, 1765], "frequencies_at_zone_boundary_cm-1": {"q = (1/2, 1/2, 1/2)": [19, 38, 44, 50, 54, 65, 68, 93, 101, 103, 113, 120, 125, 127, 140, 141, 152, 154, 160, 167, 172, 215, 240, 256, 302, 311, 331, 332, 340, 341, 387, 402, 440, 449, 473, 478, 484, 503, 506, 513, 543, 630, 634, 760, 760, 791, 792, 801, 803, 830, 905, 909, 923, 977, 982, 1057, 1078, 1083, 1110, 1117, 1213, 1216, 1312, 1346, 1373, 1460, 1473, 1526, 1534, 1628, 1655, 1726, 1727, 1757, 1785], "q = (0, 0, 1/2)": [25, 28, 34, 38, 43, 61, 83, 90, 98, 107, 109, 116, 123, 125, 135, 150, 152, 153, 169, 173, 180, 215, 241, 249, 305, 305, 326, 338, 339, 340, 382, 400, 441, 454, 475, 482, 487, 507, 510, 515, 540, 626, 629, 754, 755, 791, 791, 798, 799, 826, 905, 909, 922, 982, 984, 1052, 1069, 1070, 1109, 1114, 1214, 1216, 1339, 1361, 1406, 1448, 1457, 1530, 1536, 1627, 1639, 1727, 1728, 1758, 1765], "q = (1/2, 0, 1/2)": [29, 45, 57, 60, 65, 72, 72, 82, 95, 103, 103, 116, 127, 128, 141, 153, 155, 156, 168, 169, 181, 215, 240, 251, 289, 307, 333, 334, 339, 340, 376, 401, 441, 452, 474, 481, 487, 505, 506, 513, 542, 629, 631, 754, 754, 793, 794, 799, 801, 831, 905, 908, 922, 978, 981, 1054, 1061, 1072, 1108, 1114, 1214, 1218, 1332, 1350, 1388, 1439, 1455, 1529, 1537, 1629, 1660, 1725, 1730, 1757, 1770], "q = (0, 1/2, 0)": [31, 48, 48, 50, 63, 65, 67, 68, 98, 103, 105, 130, 132, 136, 138, 142, 144, 154, 158, 170, 179, 216, 246, 255, 305, 309, 332, 339, 340, 345, 393, 404, 447, 461, 476, 483, 486, 506, 507, 516, 540, 632, 636, 759, 761, 791, 791, 801, 803, 826, 905, 909, 922, 980, 983, 1058, 1082, 1099, 1109, 1115, 1213, 1215, 1329, 1342, 1381, 1480, 1506, 1527, 1534, 1634, 1638, 1728, 1743, 1759, 1760], "q = (1/2, 1/2, 0)": [31, 37, 39, 47, 56, 64, 73, 96, 99, 104, 107, 119, 125, 130, 136, 144, 145, 158, 159, 162, 183, 214, 244, 253, 299, 308, 331, 332, 340, 344, 390, 401, 438, 450, 474, 481, 482, 502, 507, 512, 543, 631, 632, 759, 761, 791, 792, 801, 803, 830, 905, 908, 923, 977, 982, 1058, 1076, 1084, 1111, 1116, 1213, 1218, 1307, 1350, 1373, 1464, 1470, 1526, 1534, 1628, 1655, 1726, 1728, 1757, 1785], "q = (0, 1/2, 1/2)": [36, 46, 48, 49, 54, 58, 59, 82, 88, 103, 117, 120, 130, 137, 142, 142, 152, 154, 163, 170, 174, 216, 248, 252, 301, 310, 335, 339, 340, 344, 394, 403, 442, 465, 477, 482, 486, 505, 507, 517, 540, 632, 635, 759, 761, 791, 791, 799, 805, 826, 905, 909, 922, 981, 982, 1060, 1080, 1099, 1109, 1117, 1213, 1214, 1321, 1348, 1381, 1484, 1501, 1526, 1534, 1634, 1639, 1730, 1742, 1759, 1760], "q = (1/2, 0, 0)": [37, 47, 47, 57, 65, 68, 70, 86, 96, 103, 106, 118, 118, 139, 143, 150, 152, 162, 167, 171, 173, 217, 241, 250, 301, 303, 325, 334, 334, 340, 383, 399, 441, 452, 474, 481, 487, 505, 506, 513, 542, 629, 631, 753, 755, 793, 794, 799, 801, 831, 905, 907, 923, 977, 982, 1051, 1066, 1069, 1108, 1114, 1213, 1219, 1328, 1352, 1388, 1438, 1455, 1530, 1537, 1630, 1659, 1726, 1729, 1757, 1770]}, "dispersion_cm-1": {"(ζ, 0, 0)": {"ζ = 0": [0, 0, 0, 47, 50, 63, 64, 93, 104, 106, 110, 118, 123, 128, 141, 148, 153, 157, 168, 173, 176, 214, 241, 250, 291, 307, 333, 339, 341, 342, 380, 400, 439, 455, 475, 481, 488, 508, 511, 516, 540, 627, 628, 754, 755, 791, 791, 798, 800, 826, 905, 909, 922, 982, 984, 1057, 1062, 1074, 1109, 1114, 1215, 1216, 1344, 1362, 1425, 1436, 1458, 1528, 1537, 1626, 1639, 1727, 1728, 1758, 1765], "ζ = 1/4*": [23, 31, 36, 47, 56, 62, 72, 91, 99, 106, 107, 110, 124, 131, 140, 151, 153, 155, 168, 170, 180, 216, 241, 250, 294, 309, 327, 336, 337, 343, 380, 400, 442, 453, 474, 481, 487, 505, 510, 514, 541, 625, 632, 754, 755, 791, 793, 799, 800, 828, 906, 908, 923, 979, 983, 1053, 1066, 1071, 1108, 1114, 1214, 1218, 1338, 1357, 1405, 1438, 1456, 1529, 1537, 1629, 1648, 1727, 1728, 1755, 1770], "ζ = 1/2": [37, 47, 47, 57, 65, 68, 70, 86, 96, 103, 106, 118, 118, 139, 143, 150, 152, 162, 167, 171, 173, 217, 241, 250, 301, 303, 325, 334, 334, 340, 383, 399, 441, 452, 474, 481, 487, 505, 506, 513, 542, 629, 631, 753, 755, 793, 794, 799, 801, 831, 905, 907, 923, 977, 982, 1051, 1066, 1069, 1108, 1114, 1213, 1219, 1328, 1352, 1388, 1438, 1455, 1530, 1537, 1630, 1659, 1726, 1729, 1757, 1770]}, "(0, ζ, 0)": {"ζ = 0": [0, 0, 0, 47, 50, 63, 64, 93, 104, 106, 110, 118, 123, 128, 141, 148, 153, 157, 168, 173, 176, 214, 241, 250, 291, 307, 333, 339, 341, 342, 380, 400, 439, 455, 475, 481, 488, 508, 511, 516, 540, 627, 628, 754, 755, 791, 791, 798, 800, 826, 905, 909, 922, 982, 984, 1057, 1062, 1074, 1109, 1114, 1215, 1216, 1344, 1362, 1425, 1436, 1458, 1528, 1537, 1626, 1639, 1727, 1728, 1758, 1765], "ζ = 1/4*": [23, 28, 40, 45, 50, 60, 71, 87, 91, 107, 114, 118, 128, 135, 140, 145, 149, 156, 165, 170, 177, 215, 244, 253, 296, 309, 331, 339, 340, 343, 385, 404, 443, 458, 476, 480, 488, 506, 510, 516, 540, 625, 637, 756, 758, 791, 791, 799, 801, 826, 905, 909, 922, 981, 984, 1058, 1078, 1082, 1109, 1115, 1214, 1215, 1343, 1349, 1397, 1466, 1477, 1527, 1536, 1629, 1639, 1728, 1732, 1756, 1768], "ζ = 1/2": [31, 48, 48, 50, 63, 65, 67, 68, 98, 103, 105, 130, 132, 136, 138, 142, 144, 154, 158, 170, 179, 216, 246, 255, 305, 309, 332, 339, 340, 345, 393, 404, 447, 461, 476, 483, 486, 506, 507, 516, 540, 632, 636, 759, 761, 791, 791, 801, 803, 826, 905, 909, 922, 980, 983, 1058, 1082, 1099, 1109, 1115, 1213, 1215, 1329, 1342, 1381, 1480, 1506, 1527, 1534, 1634, 1638, 1728, 1743, 1759, 1760]}, "(0, 0, ζ)": {"ζ = 0": [0, 0, 0, 47, 50, 63, 64, 93, 104, 106, 110, 118, 123, 128, 141, 148, 153, 157, 168, 173, 176, 214, 241, 250, 291, 307, 333, 339, 341, 342, 380, 400, 439, 455, 475, 481, 488, 508, 511, 516, 540, 627, 628, 754, 755, 791, 791, 798, 800, 826, 905, 909, 922, 982, 984, 1057, 1062, 1074, 1109, 1114, 1215, 1216, 1344, 1362, 1425, 1436, 1458, 1528, 1537, 1626, 1639, 1727, 1728, 1758, 1765], "ζ = 1/4*": [13, 19, 27, 40, 48, 60, 75, 92, 101, 107, 110, 118, 122, 126, 138, 149, 153, 155, 168, 173, 178, 215, 241, 250, 296, 307, 331, 339, 339, 341, 381, 400, 440, 455, 475, 482, 488, 508, 511, 516, 540, 627, 628, 754, 755, 791, 791, 798, 799, 826, 905, 909, 922, 982, 984, 1054, 1065, 1073, 1109, 1114, 1215, 1216, 1341, 1361, 1413, 1444, 1458, 1529, 1537, 1626, 1639, 1727, 1728, 1758, 1765], "ζ = 1/2": [25, 28, 34, 38, 43, 61, 83, 90, 98, 107, 109, 116, 123, 125, 135, 150, 152, 153, 169, 173, 180, 215, 241, 249, 305, 305, 326, 338, 339, 340, 382, 400, 441, 454, 475, 482, 487, 507, 510, 515, 540, 626, 629, 754, 755, 791, 791, 798, 799, 826, 905, 909, 922, 982, 984, 1052, 1069, 1070, 1109, 1114, 1214, 1216, 1339, 1361, 1406, 1448, 1457, 1530, 1536, 1627, 1639, 1727, 1728, 1758, 1765]}}, "density_of_states": {"bin_width_cm-1": 100, "percent_of_modes": [11, 16, 5, 9, 8, 5, 3, 6, 3, 7, 4, 3, 3, 4, 3, 3, 3, 5]}, "mean_frequency_cm-1": 663, "mean_frequency_by_element_cm-1": {"K": 116, "H": 1295, "C": 863, "O": 492, "S": 328}, "debye_temperature_of_the_mean_frequency_K": 1272, "widest_gap_cm-1": 114, "branch_groups": [{"branches": 21, "range_cm-1": [0, 183], "kinetic_energy_percent": {"O": 48, "S": 23, "K": 14, "C": 14}}, {"branches": 1, "range_cm-1": [214, 218], "kinetic_energy_percent": {"O": 43, "S": 36, "C": 21}}, {"branches": 2, "range_cm-1": [240, 256], "kinetic_energy_percent": {"C": 74, "O": 14, "S": 12}}, {"branches": 2, "range_cm-1": [289, 312], "kinetic_energy_percent": {"O": 43, "S": 39, "C": 15}}, {"branches": 4, "range_cm-1": [323, 349], "kinetic_energy_percent": {"O": 37, "C": 32, "S": 28}}, {"branches": 2, "range_cm-1": [373, 405], "kinetic_energy_percent": {"O": 61, "C": 22, "S": 11}}, {"branches": 2, "range_cm-1": [438, 465], "kinetic_energy_percent": {"O": 47, "S": 26, "C": 19}}, {"branches": 3, "range_cm-1": [473, 489], "kinetic_energy_percent": {"C": 47, "S": 37, "O": 14}}, {"branches": 3, "range_cm-1": [502, 517], "kinetic_energy_percent": {"S": 54, "O": 26, "C": 19}}, {"branches": 1, "range_cm-1": [540, 543], "kinetic_energy_percent": {"C": 96}}, {"branches": 2, "range_cm-1": [621, 639], "kinetic_energy_percent": {"O": 47, "C": 37, "H": 11}}, {"branches": 2, "range_cm-1": [753, 761], "kinetic_energy_percent": {"C": 87, "O": 13}}, {"branches": 4, "range_cm-1": [790, 805], "kinetic_energy_percent": {"C": 64, "O": 31}}, {"branches": 1, "range_cm-1": [823, 832], "kinetic_energy_percent": {"C": 77, "S": 16}}, {"branches": 2, "range_cm-1": [905, 909], "kinetic_energy_percent": {"C": 75, "S": 12, "O": 12}}, {"branches": 1, "range_cm-1": [922, 924], "kinetic_energy_percent": {"C": 73, "S": 16, "O": 10}}, {"branches": 2, "range_cm-1": [976, 985], "kinetic_energy_percent": {"C": 69, "O": 23}}, {"branches": 3, "range_cm-1": [1051, 1099], "kinetic_energy_percent": {"C": 42, "O": 40, "H": 14}}, {"branches": 2, "range_cm-1": [1108, 1117], "kinetic_energy_percent": {"C": 88}}, {"branches": 2, "range_cm-1": [1212, 1219], "kinetic_energy_percent": {"H": 93}}, {"branches": 2, "range_cm-1": [1307, 1362], "kinetic_energy_percent": {"C": 60, "O": 36}}, {"branches": 1, "range_cm-1": [1373, 1425], "kinetic_energy_percent": {"C": 87}}, {"branches": 2, "range_cm-1": [1436, 1506], "kinetic_energy_percent": {"C": 51, "O": 27, "H": 22}}, {"branches": 2, "range_cm-1": [1526, 1537], "kinetic_energy_percent": {"C": 99}}, {"branches": 2, "range_cm-1": [1626, 1660], "kinetic_energy_percent": {"H": 53, "C": 26, "O": 21}}, {"branches": 2, "range_cm-1": [1725, 1743], "kinetic_energy_percent": {"C": 53, "H": 25, "O": 22}}, {"branches": 2, "range_cm-1": [1753, 1786], "kinetic_energy_percent": {"C": 47, "H": 33, "O": 19}}], "zero_point_energy_meV_per_atom": 123.4, "vibrational_free_energy_meV_per_atom": {"50 K": 123, "100 K": 121, "200 K": 111, "298 K": 96, "600 K": 24, "1000 K": -118}, "vibrational_entropy_J_per_K_mol_atoms": {"50 K": 2.6, "100 K": 6.1, "200 K": 12.1, "298 K": 16.9, "600 K": 28.5, "1000 K": 39.2}, "isochoric_heat_capacity_J_per_K_mol_atoms": {"50 K": 3.6, "100 K": 6.7, "200 K": 10.8, "298 K": 13.7, "600 K": 19.3, "1000 K": 22.3}, "isochoric_specific_heat_at_298_K_J_per_g_K": 0.82, "mean_on_site_force_constant_N_per_m": {"K": 38, "H": 110, "C": 699, "O": 444, "S": 314}, "rms_displacement_along_one_axis_at_298_K_Å": null, "rms_displacement_along_one_axis_at_0_K_Å": null, "rms_displacement_by_axis_at_298_K_Å": null}, "structure": {"cell": {"a": 5.267, "b": 5.859, "c": 11.259, "alpha": 88.12, "beta": 85.55, "gamma": 85.18}, "sites": [["K", "1a", 0, 0, 0], ["H", "2i", 0.2473, 0.4639, 0.8662], ["C", "2i", 0.0921, 0.5089, 0.4526], ["C", "2i", 0.3287, 0.2187, 0.7301], ["C", "2i", 0.3858, 0.4388, 0.2646], ["C", "2i", 0.4595, 0.6326, 0.3109], ["C", "2i", 0.5167, 0.6861, 0.846], ["O", "2i", 0.1851, 0.2794, 0.8225], ["O", "2i", 0.311, 0.6234, 0.9036], ["O", "2i", 0.3085, 0.0514, 0.6693], ["O", "2i", 0.3632, 0.1574, 0.1246], ["S", "2i", 0.1351, 0.3118, 0.3409], ["S", "2i", 0.2911, 0.7296, 0.4396]], "relaxed_in": "r²SCAN", "starting_structure": "a measured one from the Crystallography Open Database"}, "ground_state": {"method": "r²SCAN", "program": "dft", "energy_above_hull_meV_per_atom": 212, "magnetic_order": "none"}, "notes_on_the_results": {"notes": ["The force constants are from frozen waves at 8 distinct wavevectors, on a superlattice that is at least 10 Å across. The softest waves were calculated again with more k-points. 3 further waves were calculated apart, and the interpolation doesn't use them.", "No mode is imaginary at the wavevectors that were calculated. Between them the interpolation dips to 55i cm⁻¹ in a few modes, which is probably its own error. Calculated directly at q = (1/3, −1/3, 0), where it gave 48i, the lowest mode is 30 cm⁻¹. At its other dips, calculated directly, the lowest mode is 26 cm⁻¹ at q = (1/4, −1/4, 1/2), 15 cm⁻¹ at q = (1/8, −1/8, 0) and 23 cm⁻¹ at q = (0, 1/4, 1/2). The interpolation dips at q = (1/4, 3/8, 0) too, where there is no direct result.", "The zone's boundary is listed only where a wave doubles the cell. The softest mode there has 42% of its kinetic energy on O, 26% on C, 19% on S and 12% on K.", "The displacements are unsettled and may be far off, and the sums at 50 to 200 K are less sure than the rest, since they rest on the longest waves, which the interpolation makes too soft.", "A mode at Γ or on the zone's boundary is too soft, beside the calculation's noise, to be sure of its frequency or that it's real.", "The dispersion's lines are in the reciprocal axes of the conventional cell, and run from Γ up to the wave that doubles the primitive cell. A point with * is interpolated, which is least sure for the lowest branches, and can make a real mode imaginary. Here the interpolation may well make the lowest modes too soft.", "The remaining notes are on the crystal's structure and ground state.", "The ground state's Fermi level lies about 0.3 eV above a gap of about 1.5 eV, with 1 electron between them for every 25 atoms, and about 0.3 eV below a gap of about 1.1 eV, with 1 hole between them for every 25 atoms."]}, "run_times": {"this_property": ["r²SCAN single point, 819 runs: from 13 s (25 atoms, 128 k-points) to 4.2 min (200 atoms, 18 k-points) on 16 vCPUs, summing to 13 h.", "phonopy, phonon spectrum and thermal properties from given force constants (25 atoms): 8 s on 4 vCPUs (AMD EPYC).", "phonopy, phonon density of states from given force constants (25 atoms): 5 s on 4 vCPUs (AMD EPYC).", "phonopy, phonon dispersion from given force constants (25 atoms): 4 s on 4 vCPUs (AMD EPYC).", "Together these used 212 vCPU-hours."]}}